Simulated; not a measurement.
{"formula": "AsTeAt", "space_group": "P3m1", "property": "spin–orbit splittings at the band edges", "method": {"name": "r²SCAN with spin–orbit coupling", "program": "dft", "known_error": "In our tests on 11 semiconductors with no atom heavier than tellurium, r²SCAN's split-off energies were typically 5% under the measured ones (in Carrier and Wei, arXiv:cond-mat/0403409), while its gaps are usually too narrow, and its spin splittings have had only one test against measurement (Sakano et al., arXiv:1205.3005)."}, "notes": ["The bands, and so the gap, were made self-consistent with spin–orbit coupling, with no atom moved.", "Coordinates of k are in the reciprocal axes of the conventional cell.", "The remaining notes are on the crystal's structure and ground state.", "Nearly all the compounds of At from which the hull is built are copies of like elements' compounds, so a missing competing phase is likelier than usual.", "Spin–orbit coupling, left out unless a result names it, is strong in At. In our r²SCAN tests it raised four astatides' formation energies by 0.2 eV per At atom, lowered KAtF₄'s by as much, and narrowed the astatides' gaps by up to 0.9 eV.", "The ground state's two gaps alone don't show whether spin–orbit coupling has inverted the bands.", "Without spin–orbit coupling, a narrow gap in r²SCAN+rVV10 of a compound of Sb, Te, Hg or Tl can be too wide as well as too narrow.", "With spin–orbit coupling a gap in r²SCAN+rVV10 is usually too narrow, unless the bands are inverted, so it needn't be nearer the real one than the gap without."], "caution": "Some of these results are doubtful; see the notes after them.", "values": {"r²SCAN_gap_without_the_coupling_eV": 0.98, "r²SCAN_gap_with_the_coupling_eV": 0.38, "valence_top_at": "near k = (0.14, 0.01, 0.27)", "conduction_bottom_at": "near k = (0.02, 0.02, 0.5)", "valence_spin_splitting_meV": 130, "conduction_spin_splitting_meV": 400, "conduction_spin_splitting_coefficient_α_eV_Å": 4.0}, "structure": {"cell": {"a": 4.092, "c": 6.821}, "sites": [["As", "1a", 0, 0, 0], ["Te", "1b", "1/3", "2/3", 0.2228], ["At", "1c", "2/3", "1/3", 0.7037]], "relaxed_in": "r²SCAN+rVV10", "starting_structure": "a guess, made by putting other elements into another crystal's structure, with its cell estimated from like compounds, by learned potentials and a fit to DFT's volumes"}, "ground_state": {"method": "r²SCAN+rVV10", "program": "dft", "energy_above_hull_meV_per_atom": 9, "magnetic_order": "none"}, "notes_on_the_results": {"notes": ["In so narrow a gap the coupling may have inverted the bands, which this calculation doesn't check.", "Without the coupling, neither edge is a threefold level that lies clear of the other bands, so no split-off energy is given.", "Spins at the valence edge: the band's two branches lie 126 meV apart. The edge is a valley away from the k-points at which time reversal makes them meet, so it has no linear coefficient.", "Spins at the conduction edge: the band's two branches lie 402 meV apart. The edge lies 0.064 Å⁻¹ from A, where time reversal makes them meet, and 129 meV lower than the band there. Near A they part by 2αk, with a linear coefficient α of 3.98 eV Å across [0 0 1] and next to nothing along it. The spins circle round the point at right angles to k, in Rashba's pattern. Their component along any one axis makes up at most 50% of their squared length, with each direction of k weighted by its splitting squared. Rashba's pattern makes up 100% of the spins' squared length, with the same weights.", "The remaining notes are on the crystal's structure and ground state.", "The crystal lies 9 meV per atom above another structure of this formula, one built by analogy with a form of AsSeI, in space group P2_1/m."]}, "run_times": {"this_property": ["r²SCAN single point, 2 runs (3 atoms): 4 s (144 k-points) and 14 s (450 k-points) on 4 vCPUs.", "r²SCAN single point with band energies, 4 runs (3 atoms, 288 k-points): from 7 s (bands at 36 k-points) to 14 s (bands at 174 k-points) on 4 vCPUs (AMD EPYC), summing to 38 s.", "r²SCAN+SOC single point with band energies (3 atoms, 196 k-points, with a search for the band edges over many further k-points): 81 s on 4 vCPUs (AMD EPYC).", "Together these used 9.1 vCPU-minutes."]}}